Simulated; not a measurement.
{"formula": "CeTc4P2", "space_group": "Cmmm", "property": "relaxed structure and formation energy", "method": {"name": "r²SCAN", "program": "dft", "known_error": "On compounds other than oxides and halides in our tests, it missed measured formation enthalpies by 0.06 eV per atom and volumes by 1.6% on average. Its competing phases and elements may have used any of our builds. Put on one zero, their energies agreed within 0.13 meV per atom in nine of ten, but about one magnetic run in fifty ended in another state."}, "notes": ["A learned potential took the relaxation's first steps, and DFT finished it. No distortion of lower symmetry was looked for, except any that an order of spins or orbitals brings, so the crystal may be unstable against one.", "The hull is built from a list of measured and predicted phases of these elements, in the same method. Most of those were relaxed by a learned potential and then loosely by DFT, which in a few left the potential's cell as it was.", "In our tests the cohesive energies of 22 transition metals missed by 0.4 eV per atom on average, and a compound carries its elements' errors in proportion.", "The density takes Tc's mass number as 98.", "The states at the Fermi level are averaged over about 0.1 eV.", "A label such as Tc1 counts that element's sites, in the structure's order.", "The formation energy is relative to fcc Ce, hcp Tc and black P (measured enthalpies usually start from red P or else from white P, which lies higher).", "Our list of phases has no other structure of this formula, so none was compared.", "r²SCAN leaves the 4f electron of trivalent Ce at the Fermi level, which can make an insulator a metal. A partly filled 4f shell has several states in r²SCAN, and a calculation can end in one that is up to 0.1 eV per atom above the lowest.", "Technetium has no stable isotope, so this crystal is radioactive.", "r²SCAN can give a metal moments that are too large, or that the real one lacks, and can choose the wrong order.", "The moment on Ce is the spin alone, without the orbital moment, which opposes the spin and is usually larger."], "values": {"formation_energy_eV_per_atom": -0.795, "energy_above_hull_meV_per_atom": 0, "cohesive_energy_eV_per_atom": 5.91, "band_gap_eV": 0.0, "states_at_fermi_level_per_eV_per_atom": 0.78, "unenhanced_sommerfeld_coefficient_mJ_per_K2_per_mol_of_atoms": 1.84, "density_g_per_cm3": 8.87, "volume_Å3_per_atom": 15.88, "magnetic_order": "antiferromagnetic", "kind_of_order_is_decided_in_this_method": true, "net_moment_μB_per_formula_unit": 0.0, "dimensions_of_bonding": 3, "is_polar": false, "nearest_neighbours_Å": {"Tc–P": 2.41, "Ce–P": 3.11}, "neighbours": {"Ce": "8 P at 3.11 Å and 8 Tc (4 at 3.21 and 4 at 3.32 Å)", "Tc1": "2 P at 2.45 Å, 8 Tc (2 at 2.55, 2 at 2.61 and 4 at 2.86 Å) and 2 Ce at 3.32 Å", "Tc2": "2 P at 2.41 Å, 8 Tc (2 at 2.61, 2 at 2.70 and 4 at 2.86 Å) and 2 Ce at 3.21 Å [1 more P at 3.06 Å]", "P": "4 Tc (2 at 2.41 and 2 at 2.45 Å), 1 P at 2.44 Å and 4 Ce at 3.11 Å"}, "lowest_mixture_of_other_formulas": [{"formula": "CeTc2P2", "space_group": "I4/mmm", "share_of_atoms": 0.714, "formation_energy_eV_per_atom": -1.02, "structure_is_by_analogy": true}, {"formula": "Tc", "share_of_atoms": 0.286}], "energy_above_that_mixture_meV_per_atom": -67}, "structure": {"cell": {"a": 4.073, "b": 13.576, "c": 4.02}, "sites": [["Ce", "2a", 0, 0, 0], ["Tc", "4i", 0, 0.3067, 0], ["Tc", "4j", 0, 0.1845, 0.5], ["P", "4j", 0, 0.41, 0.5]], "relaxed_in": "r²SCAN", "before_relaxation": {"source": "a calculated one from the Alexandria database", "space_group": "Cmmm", "cell": {"a": 4.076, "b": 13.597, "c": 4.028}, "sites": [["Ce", "2a", 0, 0, 0], ["Tc", "4i", 0, 0.309, 0], ["Tc", "4j", 0, 0.1834, 0.5], ["P", "4j", 0, 0.4128, 0.5]]}}, "notes_on_the_results": {"notes": ["Through its 8 P, Ce shares faces with 4 Ce, and edges with 4 Ce. That count leaves out Tc.", "The relaxed crystal is itself among the listed phases, one from Alexandria."]}, "run_times": {"relaxation_and_ground_state": ["The learned potential PET-MAD, first guess at the structure, which DFT may not use (7 atoms): 11 s on 4 vCPUs (AMD EPYC).", "r²SCAN single point, 10 runs: from 9 s (7 atoms, 288 k-points, light settings) to 5.3 min (14 atoms, 384 k-points, spin-polarised) on 4 vCPUs, summing to 9.0 min.", "r²SCAN relaxation (7 atoms, 336 k-points, spin-polarised, 7 steps): 47 s on 4 vCPUs (Intel Xeon 6975P-C).", "r²SCAN single point with band energies (14 atoms, 384 k-points, bands at 295 k-points, spin-polarised): 5 s on one H100 GPU.", "Together these used 40 vCPU-minutes and 5 s of an H100."]}}